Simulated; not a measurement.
{"formula": "TiS3", "space_group": "P2_1/m", "property": "point defect", "of": {"defect": "As on S's site", "site": ["S", "2e", 0.0293, 0.25, 0.822]}, "method": {"name": "HSE06 supercell at one k-point, with the atoms held where r²SCAN+rVV10 left them after a search in PBEsol, and corrected for its size", "program": "VASP 6.6.1, with our DFT code for the band gap and the permittivities, our DFT code for the step to the valence-band top, and pydefect 0.10.1 for the correction", "known_error": "Only two deep acceptors' levels were checked, which were 0.06 and 0.13 eV deeper than measured. Any check of this hybrid's levels against measurement, here or in the notes, used r²SCAN's step from the supercell's highest filled level to the valence-band top. None was repeated with the hybrid's own step, which is used here. That step is calculated in our DFT code, and is taken to be the same in VASP."}, "notes": ["Only the nearest neighbours are listed, so longer bonds may be left out."], "caution": "Some of these results are doubtful; see the notes after them.", "structure": {"cell": {"a": 4.996, "b": 3.403, "c": 8.818, "beta": 97.44}, "sites": [["Ti", "2e", 0.2155, 0.25, 0.3476], ["S", "2e", 0.0293, 0.25, 0.822], ["S", "2e", 0.6227, 0.25, 0.8254], ["S", "2e", 0.7381, 0.25, 0.4498]], "relaxed_in": "r²SCAN+rVV10", "starting_structure": "a measured one from the Crystallography Open Database"}, "values": {"host_band_gap_eV": 1.09, "stable_charges": [3, 1, 0, -1], "transition_levels": [{"charges": "+3/+1", "above_valence_band_eV": null, "below_conduction_band_eV": null}, {"charges": "+1/0", "above_valence_band_eV": null, "below_conduction_band_eV": null}, {"charges": "0/-1", "above_valence_band_eV": 0.62, "below_conduction_band_eV": 0.47}]}, "ground_state": {"method": "r²SCAN+rVV10", "program": "our DFT code", "energy_above_hull_meV_per_atom": 0, "magnetic_order": "none"}, "notes_on_the_results": {"notes": ["Charges from +3 to −1 were calculated, in a supercell of 48 atoms whose images lie 9.6 Å apart. There, at one mean-value k-point, away from Γ, VASP relaxed 16 defect structures with PBEsol, and then, with r²SCAN+rVV10, the best at each charge that the defect held. A relaxation stops, often at its first step in the second functional, once it is predicted to gain under 4 meV more in the first or 8 meV in the second, and that gain is counted. One that runs out of steps may have up to 50 meV left. The size correction (after Kumagai and Oba) uses a static permittivity of 7 to 21 by axis, from our DFT code's perturbation theory with r²SCAN. That functional gives this crystal a direct gap of only 0.52 eV, so the permittivity is a rough one, from a coarse k-mesh that avoids the points of high symmetry. Of three sites it is on the one that is lowest at a charge of −1, by 0.02 and 0.54 eV in PBEsol. Its other charges were started only there, and on another site its levels may differ.", "VASP then ran HSE06 on five of the defect's structures and on the perfect cell, with the atoms held. Those are the states that were stable in r²SCAN or might become so, and the hybrid hasn't tested any other charge. The valence-band top is the perfect cell's highest level, moved by HSE06's own step from its k-point to the true top, and the gap of 1.1 eV is HSE06's by our DFT code. The step from the perfect cell's highest filled level to the valence-band top is 0.29 eV, by two HSE06 runs in our DFT code on r²SCAN+rVV10's structures: the perfect supercell at its one k-point, and the crystal's own cell on a k-mesh. Having only one k-point shifts that level, usually downwards through the exact exchange, and counting the step from it cancels that error.", "As the Fermi level rises through the gap, the defect's charge goes from +3 to +1, then 0, then −1. (0/−1) lies 0.62 eV above the valence-band top and 0.47 eV below the conduction-band bottom.", "At a charge of −1, it has 1 S at 2.20 Å and 2 Ti at 2.59 Å, where S had 1 S at 2.04 Å and 2 Ti at 2.48 Å. At a charge of 0, with one unpaired electron and 68% of the atoms' spin on one Ti and one As, it has 1 S at 2.15 Å and 1 Ti at 2.59 Å, where S had 1 S at 2.04 Å and 2 Ti at 2.48 Å, and lies 0.3 Å off the site. At a charge of +1, it has 1 S at 2.14 Å and 1 Ti at 2.55 Å, where S had 1 S at 2.04 Å and 2 Ti at 2.48 Å, and lies 0.7 Å off the site. At a charge of +3, it has 3 S at 2.15 to 2.43 Å, where S had 1 S at 2.04 Å and 2 Ti at 2.48 Å, and lies 1.1 Å off the site.", "That near the valence-band top, and at so high a charge, (+3/+1) may not lie in the gap at all, given the error of the correction for the cell's size.", "With two or more holes, this defect may have a lower structure than the search found, since the atoms around it can then bond or move in more ways than were tried. So the values that this is likeliest to change aren't given, and the others are for the structures that were found.", "The remaining notes are on the crystal's structure and ground state.", "Learned potentials relaxed some other structures of this formula and put them higher, and DFT didn't calculate them, so one may still be lower.", "In r²SCAN+rVV10, a gap as narrow as this crystal's is often half the real one, or less."]}, "run_times": {"this_property": ["Our DFT code, r²SCAN single point, 2 runs (8 atoms): 4 s (72 k-points) and 7 s (288 k-points) on 4 vCPUs.", "Our DFT code, r²SCAN single point with band energies, 4 runs (8 atoms, 150 k-points): from 5 s (bands at 4 k-points) to 11 s (bands at 244 k-points) on 4 vCPUs, summing to 31 s.", "Our DFT code, HSE06 single point with band energies (8 atoms, 120 k-points, bands at 2 k-points): 48 s on 16 vCPUs (AMD EPYC).", "Our DFT code, r²SCAN DFPT permittivity and Born charges with their ground state (8 atoms, 70 k-points): 3.3 min on 4 vCPUs (Intel Xeon 6975P-C).", "Our DFT code, r²SCAN DFPT Γ-point phonons with their ground state (8 atoms, 70 k-points): 9.9 min on 4 vCPUs (Intel Xeon 6975P-C).", "pydefect, finite-size charge corrections, 21 runs: 2 to 3 s each on 4 vCPUs (AMD EPYC), summing to 53 s.", "Our DFT code, HSE06 single point of the perfect supercell for the step to the valence-band top (48 atoms, 1 k-point): 10 s on 16 vCPUs (Intel Xeon).", "Our DFT code, HSE06 single point with band edges for the step to the valence-band top (8 atoms, 120 k-points): 12 s on 16 vCPUs (Intel Xeon).", "Its runs, timed or not, include those on the perfect crystal, and the semilocal search for the defect's structures."]}}